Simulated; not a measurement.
{"formula": "CeAl2", "space_group": "Fd-3m", "property": "a calculation that gave no result", "of": "the elastic constants, and the bulk, shear and Young's moduli, in a hybrid", "method": {"name": "small strains in a hybrid, starting from the crystal as relaxed in r²SCAN0", "program": "dft", "in_general": "The crystal is strained slightly along each independent direction, in the hybrid that relaxed it and its own magnetic order. Each cell's atoms are relaxed on a coarse k-mesh, and r²SCAN's change of stress on a fine one corrects for that, except in a magnetic or correlated insulator, or where a strain nearly closes r²SCAN's gap. The moduli are Hill's means at 0 K. The DFT code relaxes the crystal and each strained cell's atoms, and gives the stresses. Our own scripts combine them and fit the constants."}, "notes": ["Its times may leave out other runs that it had begun."], "structure": {"origin_choice": 2, "cell": {"a": 8.077}, "sites": [["Ce", "8a", 0.125, 0.125, 0.125], ["Al", "16d", 0.5, 0.5, 0.5]], "relaxed_in": "r²SCAN0", "starting_structure": "a measured one from the Crystallography Open Database"}, "notes_on_the_results": {"notes": ["The electrons did not reach self-consistency."]}, "run_times": {"this_calculation": ["r²SCAN relaxation in a fixed cell for the elastic constants, with its SCF unconverged, 11 runs (24 atoms, 350 k-points, spin-polarised): 9.8 to 31 min each on 16 vCPUs, summing to 3.0 h.", "r²SCAN relaxation in a fixed cell for the elastic constants (24 atoms, 350 k-points, spin-polarised, 3 steps): 13 min on 16 vCPUs (AMD EPYC).", "Together these used 52 vCPU-hours."]}}